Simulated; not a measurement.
{"formula": "Ti2CrNi", "space_group": "P4/mmm", "property": "plasma frequency and Fermi velocity", "method": {"name": "r²SCAN", "program": "The DFT code and BoltzTraP2 26.3.1", "known_error": "In our tests on 28 metals, its plasma frequencies missed the measured ones by 13% in the median and were mostly too high, most of all in the magnets Fe and FeSn, at 1.7 and 2.6 times the measured."}, "notes": ["BoltzTraP2 interpolated the bands from 324 irreducible k-points. The sums over the Fermi surface are at 300 K, without spin–orbit coupling. The plasma frequency is Drude's, unscreened. All electrons are taken to have one mean free path λ, which isn't calculated. Correlations that make electrons heavier are left out.", "These are the figures of the magnetic order that is given, and can change much with that order.", "The remaining notes are on the crystal's structure and ground state.", "r²SCAN puts the magnetic metals Cr, Fe and Co too low in energy beside many of their compounds, so one that has been made can seem unstable, most of all where that element is among its competing phases.", "r²SCAN can give a metal moments that are too large, or that the real one lacks, and can choose the wrong order."], "structure": {"cell": {"a": 3.024, "c": 6}, "sites": [["Ti", "2g", 0, 0, 0.2491], ["Cr", "1c", 0.5, 0.5, 0], ["Ni", "1d", 0.5, 0.5, 0.5]], "relaxed_in": "r²SCAN", "starting_structure": "a calculated one from the Alexandria database"}, "values": {"plasma_frequency_eV": 4.43, "rms_fermi_velocity_1e5_m_per_s": 3.46, "resistivity_times_mean_free_path_1e-16_ohm_m2": 9.43, "lowest_plasma_frequency_eV": 3.87, "highest_plasma_frequency_eV": 4.69, "resistivity_times_mean_free_path_along_best_axis_1e-16_ohm_m2": 8.54, "resistivity_times_mean_free_path_along_worst_axis_1e-16_ohm_m2": 11.9, "spin_polarisation_of_current_percent": -19}, "ground_state": {"method": "r²SCAN", "program": "dft", "energy_above_hull_meV_per_atom": 36, "magnetic_order": "ferromagnetic"}, "notes_on_the_results": {"notes": ["The plasma frequency is 4.69 eV in the ab plane and 3.87 along c, with a root mean square of 4.43.", "The resistivity times λ is 8.54 × 10⁻¹⁶ Ω m² in the ab plane and 11.9 along c, with a harmonic mean of 9.43.", "The mean plasma frequency is 2.83 eV for the majority spin and 3.41 eV for the minority spin, which add in squares. In these sums the two spins have 0.21 and 0.65 states per eV and atom, with root-mean-square velocities of 4.47 and 3.06 × 10⁵ m/s. With one relaxation time, the current's spin polarisation is 19%, in favour of the minority spin."]}, "run_times": {"this_property": ["r²SCAN single point with band energies, 3 runs (4 atoms, 3,872 k-points, spin-polarised): from 9 s (bands at 135 k-points) to 12 s (bands at 320 k-points) on 16 vCPUs (AMD EPYC), summing to 33 s.", "BoltzTraP2, band interpolation and Boltzmann transport, 2 runs (4 atoms, 8 bands): 9 s (324 irreducible k-points) and 10 s (135 irreducible k-points) on 4 vCPUs (AMD EPYC).", "Together these used 10 vCPU-minutes."]}}